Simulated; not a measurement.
{"formula": "Mg3Bi2", "space_group": "P-3m1", "property": "relaxed structure and ground state", "method": {"name": "PBEsol", "program": "dft", "in_general": "The crystal is relaxed with density functional theory in a plane-wave PAW code, using PBEsol, a GGA functional, with spin. DFT starts from a learned potential's guess (PET-MAD or PET-OMat) where that lies near the starting structure, and from the starting structure too where the guess goes far. A few collinear magnetic orders are tried wherever a moment survives, and the relaxation keeps the starting symmetry unless such an order lowers it. All this is at 0 K, for perfectly ordered crystals, without zero-point energy, spin–orbit coupling, a Hubbard U or long-range dispersion forces."}, "values": {"volume_Å3_per_atom": 27.6, "density_g_per_cm3": 5.91, "formation_energy_eV_per_atom": -0.242, "band_gap_eV": 0.0, "magnetic_order": "none"}, "structure": {"cell": {"a": 4.66, "c": 7.339}, "sites": [["Mg", "1a", 0, 0, 0], ["Mg", "2d", "1/3", "2/3", 0.3716], ["Bi", "2d", "1/3", "2/3", 0.7813]], "relaxed_in": "PBEsol", "starting_structure": "a calculated one from the Materials Project", "before_relaxation": {"space_group": "P-3m1", "cell": {"a": 4.676, "c": 7.407}, "sites": [["Mg", "1a", 0, 0, 0], ["Mg", "2d", "1/3", "2/3", 0.37], ["Bi", "2d", "1/3", "2/3", 0.777]]}}, "notes_on_the_results": {"notes": ["Relaxed Mg₃Bi₂: space group P-3m1, 5 atoms in the primitive cell, 27.60 Å³ per atom, 5.91 g/cm³", "Neighbours: Mg1 has 6 Bi at 3.13 Å [octahedron, angles 84 to 96°]. Mg2 has 4 Bi (3 at 2.91 and 1 at 3.01 Å) and 3 Mg at 3.29 Å. Bi has 7 Mg (3 at 2.91, 1 at 3.01 and 3 at 3.13 Å).", "Formation energy: −0.242 eV per atom, from hcp Mg (space group P6_3/mmc) and rhombohedral Bi (space group R-3m).", "Magnetism: no moments survive from a start with parallel spins.", "Band gap (PBEsol): none, as the valence and conduction bands overlap, by at least 0.12 eV. The density of states at the Fermi level, averaged over about 0.1 eV, is 0.05 per eV per atom."]}, "run_times": {"this_calculation": ["PBEsol single point, 4 runs (5 atoms): from 3 s (75 k-points, spin-polarised) to 10 s (288 k-points, light settings) on 4 vCPUs, summing to 22 s.", "PBEsol relaxation (5 atoms, 320 k-points, 5 steps): 6 s on 4 vCPUs (AMD EPYC).", "PBEsol single point with band energies, 2 runs (5 atoms, 450 k-points): 4 s (bands at 30 k-points) and 8 s (bands at 190 k-points) on 4 vCPUs (AMD EPYC).", "PBEsol single point with band energies (5 atoms, 450 k-points, bands at 668 k-points): 27 s on 16 vCPUs (Intel Xeon).", "Together these used 9.9 vCPU-minutes."]}}